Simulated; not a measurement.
{"formula": "CaSnO3", "space_group": "Pnma", "property": "a calculation that gave no result", "of": {"calculation": "a search for hops in a learned potential", "settings": {"ion": "Ca", "by": "interstitial"}}, "method": {"name": "a search for hops in a learned potential, for the crystal as relaxed in r²SCAN", "program": "UPET 0.3.1, and the DFT code"}, "notes": ["The remaining notes are on the crystal's structure and ground state.", "The gap in r²SCAN is typically 20 to 30% too narrow, by our tests."], "structure": {"cell": {"a": 5.684, "b": 7.894, "c": 5.513}, "sites": [["Ca", "4c", 0.0533, 0.25, 0.4859], ["Sn", "4a", 0, 0, 0], ["O", "4c", 0.4615, 0.25, 0.6034], ["O", "8d", 0.2012, 0.5542, 0.6978]], "relaxed_in": "r²SCAN", "starting_structure": "a measured one from the Crystallography Open Database"}, "ground_state": {"method": "r²SCAN", "program": "dft", "energy_above_hull_meV_per_atom": 0, "magnetic_order": "none"}, "notes_on_the_results": {"notes": ["No barrier is given for interstitial Ca, since the search in the learned potential failed to reach the saddle of a hop that may decide the barrier, and a second search, in PET-OMat, gave no sound path either. So DFT had no sound path to calculate. The search ran in the learned potential PET-MAD, in a supercell of 80 atoms that repeats every 11.0 Å, with the crystal's lattice held. The interstitial and its saddles were then relaxed again in a cell of 320 atoms (15.8 Å), whose energies are given. The potential has no notion of charge. The interstitial can rest in several forms. Form A is at (0.18, 0.75, 0.37), with 6 O at 2.11 to 2.46 Å and 4 Sn at 2.89 to 3.13 Å. Form B, which is 0.61 eV higher, is a pair of Ca atoms 2.45 Å apart that share one Ca site. Energies are counted from the interstitial's lowest form. The interstitial's lowest hops are one from form A to form B, in which 2 atoms move together, by 1.73 and 1.25 Å, with its saddle at 0.79 eV; one from form B to form B, in which 3 atoms move together, by 1.56, 1.27 and 1.27 Å, at 1.14 eV; one from form A to form A, in which 2 atoms move together, by 3.70 and 1.56 Å, at 1.74 eV; one from form A to form A, in which 2 atoms move together, by 2.60 and 1.56 Å, at 1.76 eV; one from form A to form B, in which 2 atoms move together, by 2.79 and 1.27 Å, at 1.81 eV. Of 14 candidate hops, 13 were followed to a saddle, and 7 of those proved to be several hops in a row. As the potential relaxes them, without DFT, the hops that it followed to a saddle cross the crystal along b at 1.14 eV, which is at best an upper limit. That figure doesn't count as a value. Halfway along, and roughly relaxed by the potential in the smaller cell, one hop whose saddle wasn't reached lies at 0.25 eV (though its saddle is probably over 0.58). The search broke down there, so that is no result. Every barrier, place, length and energy here, but the perfect crystal's, comes from structures that the learned potential relaxed and DFT didn't. Fixed settings of the search for hops, unless a run says otherwise: BFGS relaxes the defect's forms to 0.015 eV/Å or for 150 steps, whichever comes first. A band starts with 5 to 9 images between its ends, and has springs of 1 eV/Å² and the improved tangent. FIRE moves it to 0.3 eV/Å or for 25 steps, and then, with its top image climbing and looser limits for the others, to 0.04 eV/Å or for 80 steps. A band that passes a resting place is split there. A top image that hasn't settled is then moved on its own, by BFGS. A hop is given up if its ends relax to other places, if over 0.12 eV/Å is left on its top image, or if an atom jumps over 2.2 Å between images. In a larger cell BFGS relaxes each form and saddle to 0.01 eV/Å or for 110 steps, with a saddle kept from moving along its band. Any band still running 120 minutes into the search is stopped, and so is any relaxation at 180 minutes. Within one search, any second potential only recalculates the energies, with no atom moved, and its figures aren't given here."]}, "run_times": {"this_calculation": ["The learned potential PET-MAD, relaxations and nudged elastic bands for an interstitial's hops (81 atoms, at least 13 paths, minima and saddles relaxed again with 321 atoms): 32 min on 16 vCPUs (AMD EPYC).", "The learned potential PET-OMat, relaxations and nudged elastic bands for an interstitial's hops (81 atoms, at least 11 paths, minima and saddles relaxed again with 321 atoms): 14 min on 16 vCPUs (Intel Xeon).", "Together these used 12 vCPU-hours."]}}